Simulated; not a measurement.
{"series": "A free film of ZrO2 with faces that come from the fluorite cube's {110}, 8 layers of cations thick, at its crystal's own lattice, with 1 × (O replaced by 2 F) on each face of the cell", "what_changes": "the phase and its face", "about": "These values are gathered from the members' own records, and the series may have further members that aren't given here. A pair of members is compared in the methods that have both. The methods disagree on it if two put it in opposite orders, each by more than any stated margin, and it's otherwise too close to tell if one is within that margin. Signs are counted likewise. A percentage is null where the mean size is within the margin. Agreement between methods doesn't show that they're right.", "quantities": [{"quantity": "the mean surface energy of its two faces, against free HF and H2O at 0 K, in J/m²", "methods_and_checks": ["Single points, in VASP unless another code is named, on r²SCAN+rVV10 structures that the learned potential PET-MAD searched, at 0 K with static nuclei. One-shot HSE06 is HSE06's energy and levels on r²SCAN+rVV10's orbitals, without self-consistency. It hasn't been checked against measurements. A search with twice the effort, from another seed, found a lower form, by over 0.02 J/m², in 3 of 34 films with an ending or moved ions that keep their phase. The largest gain was 0.09 J/m², or 8% of their mean surface energy. The records give the forms so found, but a film with no such start may have missed as much."], "members": [{"member": "monoclinic (P2₁/c), (-101)", "r²SCAN+rVV10": 0.425, "r²SCAN": 0.205, "PBEsol": 0.22, "LDA": 0.368, "one-shot HSE06": 0.136}, {"member": "monoclinic (P2₁/c), (011)", "r²SCAN+rVV10": 0.414, "r²SCAN": 0.212, "PBEsol": 0.219, "LDA": 0.331, "one-shot HSE06": 0.146}, {"member": "monoclinic (P2₁/c), (110)", "r²SCAN+rVV10": 0.531, "r²SCAN": 0.327, "PBEsol": 0.313, "LDA": 0.431, "one-shot HSE06": 0.259}, {"member": "polar orthorhombic (Pca2₁), (011)", "note": "A film that we count as having left this phase is 0.09 J/m² lower in r²SCAN+rVV10. Its faces have over 11 μC/cm² of uncancelled charge. The bare film that its change counts from is only metastable, 0.37 J/m² over one that has left the phase, in r²SCAN+rVV10."}, {"member": "polar orthorhombic (Pca2₁), (101)", "note": "It has left its phase, as it was cut, and its middle fits the polar orthorhombic (Pca2₁) crystal. The bare film that its change counts from is only metastable, 0.24 J/m² over one that has left the phase, in r²SCAN+rVV10."}, {"member": "polar orthorhombic (Pca2₁), (110)", "r²SCAN+rVV10": 0.512, "r²SCAN": 0.294, "PBEsol": 0.294, "LDA": 0.42, "one-shot HSE06": 0.225}, {"member": "tetragonal (P4₂/nmc), (100)", "note": "A film that we count as having left this phase is 0.02 J/m² lower in r²SCAN+rVV10.", "r²SCAN+rVV10": 0.53, "r²SCAN": 0.309, "PBEsol": 0.303, "LDA": 0.441, "one-shot HSE06": 0.24}, {"member": "tetragonal (P4₂/nmc), (112)", "note": "A film that we count as having left this phase is 0.12 J/m² lower in r²SCAN+rVV10. Any faces with which it leaves its phase are passed over, so its faces needn't be those that it has at other thicknesses. The bare film that its change counts from is only metastable, 0.11 J/m² over one that has left the phase, in r²SCAN+rVV10.", "r²SCAN+rVV10": 0.537, "r²SCAN": 0.307, "PBEsol": 0.309, "LDA": 0.485, "one-shot HSE06": 0.223, "HSE06": 0.223}], "agreement": {"margin": 0.02, "all methods": {"on_each_member's_sign": {"agree": 6, "disagree": 0}, "on_each_pair's_order": {"agree": 8, "disagree": 1, "too_close_to_tell": 6}}, "r²SCAN against r²SCAN+rVV10": {"on_each_member's_sign": {"agree": 6, "disagree": 0}, "on_each_pair's_order": {"agree": 8, "disagree": 0, "too_close_to_tell": 7}, "mean_difference": -0.216, "mean_absolute_difference_as_percent_of_the_mean_size": 43.9, "mean_absolute_difference_in_changes_between_members_as_percent_of_their_mean_size": 20.3}, "PBEsol against r²SCAN+rVV10": {"on_each_member's_sign": {"agree": 6, "disagree": 0}, "on_each_pair's_order": {"agree": 8, "disagree": 0, "too_close_to_tell": 7}, "mean_difference": -0.215, "mean_absolute_difference_as_percent_of_the_mean_size": 43.8, "mean_absolute_difference_in_changes_between_members_as_percent_of_their_mean_size": 24.3}, "LDA against r²SCAN+rVV10": {"on_each_member's_sign": {"agree": 6, "disagree": 0}, "on_each_pair's_order": {"agree": 9, "disagree": 0, "too_close_to_tell": 6}, "mean_difference": -0.0788, "mean_absolute_difference_as_percent_of_the_mean_size": 16.0, "mean_absolute_difference_in_changes_between_members_as_percent_of_their_mean_size": 36.9}, "one-shot HSE06 against r²SCAN+rVV10": {"on_each_member's_sign": {"agree": 6, "disagree": 0}, "on_each_pair's_order": {"agree": 8, "disagree": 0, "too_close_to_tell": 7}, "mean_difference": -0.287, "mean_absolute_difference_as_percent_of_the_mean_size": 58.3, "mean_absolute_difference_in_changes_between_members_as_percent_of_their_mean_size": 30.1}}}, {"quantity": "the film's energy over the compound's usual crystal, against free HF and H2O at 0 K, in meV per cation", "methods_and_checks": ["Single points, in VASP unless another code is named, on r²SCAN+rVV10 structures that the learned potential PET-MAD searched, at 0 K with static nuclei. One-shot HSE06 is HSE06's energy and levels on r²SCAN+rVV10's orbitals, without self-consistency. It hasn't been checked against measurements. A search with twice the effort, from another seed, found a lower form, by over 0.02 J/m², in 3 of 34 films with an ending or moved ions that keep their phase. The largest gain was 0.09 J/m², or 8% of their mean surface energy. The records give the forms so found, but a film with no such start may have missed as much."], "members": [{"member": "monoclinic (P2₁/c), (-101)", "r²SCAN+rVV10": 117.4, "r²SCAN": 56.7, "PBEsol": 60.7, "LDA": 101.5, "one-shot HSE06": 37.5}, {"member": "monoclinic (P2₁/c), (011)", "r²SCAN+rVV10": 122.5, "r²SCAN": 62.9, "PBEsol": 64.9, "LDA": 97.9, "one-shot HSE06": 43.1}, {"member": "monoclinic (P2₁/c), (110)", "r²SCAN+rVV10": 159.6, "r²SCAN": 98.3, "PBEsol": 94.1, "LDA": 129.5, "one-shot HSE06": 77.9}, {"member": "polar orthorhombic (Pca2₁), (011)", "note": "A film that we count as having left this phase is 0.09 J/m² lower in r²SCAN+rVV10. Its faces have over 11 μC/cm² of uncancelled charge. The bare film that its change counts from is only metastable, 0.37 J/m² over one that has left the phase, in r²SCAN+rVV10.", "r²SCAN+rVV10": 241.3, "r²SCAN": 190.1, "PBEsol": 188.7, "LDA": 215.2, "one-shot HSE06": 180.5}, {"member": "polar orthorhombic (Pca2₁), (101)", "note": "It has left its phase, as it was cut, and its middle fits the polar orthorhombic (Pca2₁) crystal. The bare film that its change counts from is only metastable, 0.24 J/m² over one that has left the phase, in r²SCAN+rVV10.", "r²SCAN+rVV10": 186.6, "r²SCAN": 139.2, "PBEsol": 140.2, "LDA": 162.9, "one-shot HSE06": 131.1}, {"member": "polar orthorhombic (Pca2₁), (110)", "r²SCAN+rVV10": 183.1, "r²SCAN": 135.2, "PBEsol": 137.6, "LDA": 161.8, "one-shot HSE06": 127.5}, {"member": "tetragonal (P4₂/nmc), (100)", "note": "A film that we count as having left this phase is 0.02 J/m² lower in r²SCAN+rVV10.", "r²SCAN+rVV10": 215.6, "r²SCAN": 169.9, "PBEsol": 167.1, "LDA": 183.4, "one-shot HSE06": 166.7}, {"member": "tetragonal (P4₂/nmc), (112)", "note": "A film that we count as having left this phase is 0.12 J/m² lower in r²SCAN+rVV10. Any faces with which it leaves its phase are passed over, so its faces needn't be those that it has at other thicknesses. The bare film that its change counts from is only metastable, 0.11 J/m² over one that has left the phase, in r²SCAN+rVV10.", "r²SCAN+rVV10": 215.8, "r²SCAN": 168.3, "PBEsol": 167.8, "LDA": 194.6, "one-shot HSE06": 161.0, "HSE06": 159.7}], "agreement": {"margin": 3.0, "all methods": {"on_each_member's_sign": {"agree": 8, "disagree": 0}, "on_each_pair's_order": {"agree": 25, "disagree": 2, "too_close_to_tell": 1}}, "r²SCAN against r²SCAN+rVV10": {"on_each_member's_sign": {"agree": 8, "disagree": 0}, "on_each_pair's_order": {"agree": 27, "disagree": 0, "too_close_to_tell": 1}, "mean_difference": -52.7, "mean_absolute_difference_as_percent_of_the_mean_size": 29.2, "mean_absolute_difference_in_changes_between_members_as_percent_of_their_mean_size": 14.3}, "PBEsol against r²SCAN+rVV10": {"on_each_member's_sign": {"agree": 8, "disagree": 0}, "on_each_pair's_order": {"agree": 26, "disagree": 0, "too_close_to_tell": 2}, "mean_difference": -52.6, "mean_absolute_difference_as_percent_of_the_mean_size": 29.2, "mean_absolute_difference_in_changes_between_members_as_percent_of_their_mean_size": 15.0}, "LDA against r²SCAN+rVV10": {"on_each_member's_sign": {"agree": 8, "disagree": 0}, "on_each_pair's_order": {"agree": 25, "disagree": 1, "too_close_to_tell": 2}, "mean_difference": -24.4, "mean_absolute_difference_as_percent_of_the_mean_size": 13.5, "mean_absolute_difference_in_changes_between_members_as_percent_of_their_mean_size": 11.6}, "one-shot HSE06 against r²SCAN+rVV10": {"on_each_member's_sign": {"agree": 8, "disagree": 0}, "on_each_pair's_order": {"agree": 27, "disagree": 0, "too_close_to_tell": 1}, "mean_difference": -64.6, "mean_absolute_difference_as_percent_of_the_mean_size": 35.8, "mean_absolute_difference_in_changes_between_members_as_percent_of_their_mean_size": 28.7}}}, {"quantity": "the film's gap, in eV", "methods_and_checks": ["Single points, in VASP unless another code is named, on r²SCAN+rVV10 structures that the learned potential PET-MAD searched, at 0 K with static nuclei. One-shot HSE06 is HSE06's energy and levels on r²SCAN+rVV10's orbitals, without self-consistency. The crystals' ionisation energies in HSE06, one-shot or self-consistent, against 9 from photoemission on oxides and GaN: 7% off on average (our mark is 10%), and 3 are too large in size; the changes between them are 71% off (mark 50%), and 24 of 27 go the right way. This missed our marks. A search with twice the effort, from another seed, found a lower form, by over 0.02 J/m², in 3 of 34 films with an ending or moved ions that keep their phase. The largest gain was 0.09 J/m², or 8% of their mean surface energy. The records give the forms so found, but a film with no such start may have missed as much. One-shot gaps are wider than self-consistent ones by 10% in TiO2, 32% in CeO2, and within 5% of them in our other compounds that had both."], "members": [{"member": "monoclinic (P2₁/c), (-101)", "r²SCAN+rVV10": 4.31, "one-shot HSE06": 5.49}, {"member": "monoclinic (P2₁/c), (011)", "r²SCAN+rVV10": 4.25, "one-shot HSE06": 5.44}, {"member": "monoclinic (P2₁/c), (110)", "r²SCAN+rVV10": 4.25, "one-shot HSE06": 5.45}, {"member": "polar orthorhombic (Pca2₁), (011)", "note": "A film that we count as having left this phase is 0.09 J/m² lower in r²SCAN+rVV10. Its faces have over 11 μC/cm² of uncancelled charge. The bare film that its change counts from is only metastable, 0.37 J/m² over one that has left the phase, in r²SCAN+rVV10.", "r²SCAN+rVV10": 3.47, "one-shot HSE06": 4.7}, {"member": "polar orthorhombic (Pca2₁), (101)", "note": "It has left its phase, as it was cut, and its middle fits the polar orthorhombic (Pca2₁) crystal. The bare film that its change counts from is only metastable, 0.24 J/m² over one that has left the phase, in r²SCAN+rVV10.", "r²SCAN+rVV10": 4.33, "one-shot HSE06": 5.56}, {"member": "polar orthorhombic (Pca2₁), (110)", "r²SCAN+rVV10": 4.35, "one-shot HSE06": 5.58}, {"member": "tetragonal (P4₂/nmc), (100)", "note": "A film that we count as having left this phase is 0.02 J/m² lower in r²SCAN+rVV10.", "r²SCAN+rVV10": 4.58, "one-shot HSE06": 5.8}, {"member": "tetragonal (P4₂/nmc), (112)", "note": "A film that we count as having left this phase is 0.12 J/m² lower in r²SCAN+rVV10. Any faces with which it leaves its phase are passed over, so its faces needn't be those that it has at other thicknesses. The bare film that its change counts from is only metastable, 0.11 J/m² over one that has left the phase, in r²SCAN+rVV10.", "r²SCAN+rVV10": 4.43, "one-shot HSE06": 5.68, "HSE06": 5.56}], "agreement": {"margin": 0.05, "all methods": {"on_each_member's_sign": {"agree": 8, "disagree": 0}, "on_each_pair's_order": {"agree": 22, "disagree": 0, "too_close_to_tell": 6}}, "one-shot HSE06 against r²SCAN+rVV10": {"on_each_member's_sign": {"agree": 8, "disagree": 0}, "on_each_pair's_order": {"agree": 22, "disagree": 0, "too_close_to_tell": 6}, "mean_difference": 1.22, "mean_absolute_difference_as_percent_of_the_mean_size": 28.6, "mean_absolute_difference_in_changes_between_members_as_percent_of_their_mean_size": 8.8}}}, {"quantity": "the crystal's ionisation energy through the film's faces, as their mean, in eV", "methods_and_checks": ["Single points, in VASP unless another code is named, on r²SCAN+rVV10 structures that the learned potential PET-MAD searched, at 0 K with static nuclei. One-shot HSE06 is HSE06's energy and levels on r²SCAN+rVV10's orbitals, without self-consistency. The crystals' ionisation energies in HSE06, one-shot or self-consistent, against 9 from photoemission on oxides and GaN: 7% off on average (our mark is 10%), and 3 are too large in size; the changes between them are 71% off (mark 50%), and 24 of 27 go the right way. This missed our marks. A search with twice the effort, from another seed, found a lower form, by over 0.02 J/m², in 3 of 34 films with an ending or moved ions that keep their phase. The largest gain was 0.09 J/m², or 8% of their mean surface energy. The records give the forms so found, but a film with no such start may have missed as much. One-shot gaps are wider than self-consistent ones by 10% in TiO2, 32% in CeO2, and within 5% of them in our other compounds that had both."], "members": [{"member": "monoclinic (P2₁/c), (-101)", "r²SCAN+rVV10": 8.61, "one-shot HSE06": 9.34}, {"member": "monoclinic (P2₁/c), (011)", "r²SCAN+rVV10": 8.22, "one-shot HSE06": 8.94}, {"member": "monoclinic (P2₁/c), (110)", "r²SCAN+rVV10": 8.32, "one-shot HSE06": 9.05}, {"member": "polar orthorhombic (Pca2₁), (011)", "note": "A film that we count as having left this phase is 0.09 J/m² lower in r²SCAN+rVV10. Its faces have over 11 μC/cm² of uncancelled charge. The bare film that its change counts from is only metastable, 0.37 J/m² over one that has left the phase, in r²SCAN+rVV10."}, {"member": "polar orthorhombic (Pca2₁), (101)", "note": "It has left its phase, as it was cut, and its middle fits the polar orthorhombic (Pca2₁) crystal. The bare film that its change counts from is only metastable, 0.24 J/m² over one that has left the phase, in r²SCAN+rVV10."}, {"member": "polar orthorhombic (Pca2₁), (110)", "r²SCAN+rVV10": 8.22, "one-shot HSE06": 8.96}, {"member": "tetragonal (P4₂/nmc), (100)", "note": "A film that we count as having left this phase is 0.02 J/m² lower in r²SCAN+rVV10.", "r²SCAN+rVV10": 8.28, "one-shot HSE06": 9.0}, {"member": "tetragonal (P4₂/nmc), (112)", "note": "A film that we count as having left this phase is 0.12 J/m² lower in r²SCAN+rVV10. Any faces with which it leaves its phase are passed over, so its faces needn't be those that it has at other thicknesses. The bare film that its change counts from is only metastable, 0.11 J/m² over one that has left the phase, in r²SCAN+rVV10.", "r²SCAN+rVV10": 8.8, "one-shot HSE06": 9.52, "HSE06": 9.6}], "agreement": {"margin": 0.05, "all methods": {"on_each_member's_sign": {"agree": 6, "disagree": 0}, "on_each_pair's_order": {"agree": 12, "disagree": 0, "too_close_to_tell": 3}}, "one-shot HSE06 against r²SCAN+rVV10": {"on_each_member's_sign": {"agree": 6, "disagree": 0}, "on_each_pair's_order": {"agree": 12, "disagree": 0, "too_close_to_tell": 3}, "mean_difference": 0.727, "mean_absolute_difference_as_percent_of_the_mean_size": 8.6, "mean_absolute_difference_in_changes_between_members_as_percent_of_their_mean_size": 3.4}}}, {"quantity": "the energy of the change from the bare film, against free HF and H2O at 0 K, in eV for each (O replaced by 2 F)", "methods_and_checks": ["Single points, in VASP unless another code is named, on r²SCAN+rVV10 structures that the learned potential PET-MAD searched, at 0 K with static nuclei. One-shot HSE06 is HSE06's energy and levels on r²SCAN+rVV10's orbitals, without self-consistency. It hasn't been checked against measurements. A search with twice the effort, from another seed, found a lower form, by over 0.02 J/m², in 3 of 34 films with an ending or moved ions that keep their phase. The largest gain was 0.09 J/m², or 8% of their mean surface energy. The records give the forms so found, but a film with no such start may have missed as much."], "members": [{"member": "monoclinic (P2₁/c), (-101)", "r²SCAN+rVV10": -2.714, "r²SCAN": -2.783, "PBEsol": -2.476, "LDA": -2.538, "one-shot HSE06": -2.719}, {"member": "monoclinic (P2₁/c), (011)", "r²SCAN+rVV10": -3.285, "r²SCAN": -3.259, "PBEsol": -3.009, "LDA": -3.216, "one-shot HSE06": -3.173}, {"member": "monoclinic (P2₁/c), (110)", "r²SCAN+rVV10": -2.84, "r²SCAN": -2.802, "PBEsol": -2.549, "LDA": -2.724, "one-shot HSE06": -2.679}, {"member": "polar orthorhombic (Pca2₁), (011)", "note": "A film that we count as having left this phase is 0.09 J/m² lower in r²SCAN+rVV10. Its faces have over 11 μC/cm² of uncancelled charge. The bare film that its change counts from is only metastable, 0.37 J/m² over one that has left the phase, in r²SCAN+rVV10.", "r²SCAN+rVV10": -2.922, "r²SCAN": -2.87, "PBEsol": -2.624, "LDA": -2.854, "one-shot HSE06": -2.756}, {"member": "polar orthorhombic (Pca2₁), (101)", "note": "It has left its phase, as it was cut, and its middle fits the polar orthorhombic (Pca2₁) crystal. The bare film that its change counts from is only metastable, 0.24 J/m² over one that has left the phase, in r²SCAN+rVV10.", "r²SCAN+rVV10": -3.746, "r²SCAN": -3.686, "PBEsol": -3.425, "LDA": -3.699, "one-shot HSE06": -3.57}, {"member": "polar orthorhombic (Pca2₁), (110)", "r²SCAN+rVV10": -3.186, "r²SCAN": -3.155, "PBEsol": -2.859, "LDA": -3.023, "one-shot HSE06": -3.032}, {"member": "tetragonal (P4₂/nmc), (112)", "note": "A film that we count as having left this phase is 0.12 J/m² lower in r²SCAN+rVV10. Any faces with which it leaves its phase are passed over, so its faces needn't be those that it has at other thicknesses. The bare film that its change counts from is only metastable, 0.11 J/m² over one that has left the phase, in r²SCAN+rVV10.", "r²SCAN+rVV10": -3.167, "r²SCAN": -3.114, "PBEsol": -2.899, "LDA": -3.12, "one-shot HSE06": -3.023, "HSE06": -3.028}], "agreement": {"margin": 0.03, "all methods": {"on_each_member's_sign": {"agree": 7, "disagree": 0}, "on_each_pair's_order": {"agree": 19, "disagree": 2}}, "r²SCAN against r²SCAN+rVV10": {"on_each_member's_sign": {"agree": 7, "disagree": 0}, "on_each_pair's_order": {"agree": 19, "disagree": 0, "too_close_to_tell": 2}, "mean_difference": 0.0273, "mean_absolute_difference_as_percent_of_the_mean_size": 1.5, "mean_absolute_difference_in_changes_between_members_as_percent_of_their_mean_size": 10.9}, "PBEsol against r²SCAN+rVV10": {"on_each_member's_sign": {"agree": 7, "disagree": 0}, "on_each_pair's_order": {"agree": 20, "disagree": 0, "too_close_to_tell": 1}, "mean_difference": 0.288, "mean_absolute_difference_as_percent_of_the_mean_size": 9.2, "mean_absolute_difference_in_changes_between_members_as_percent_of_their_mean_size": 9.3}, "LDA against r²SCAN+rVV10": {"on_each_member's_sign": {"agree": 7, "disagree": 0}, "on_each_pair's_order": {"agree": 20, "disagree": 0, "too_close_to_tell": 1}, "mean_difference": 0.098, "mean_absolute_difference_as_percent_of_the_mean_size": 3.1, "mean_absolute_difference_in_changes_between_members_as_percent_of_their_mean_size": 15.7}, "one-shot HSE06 against r²SCAN+rVV10": {"on_each_member's_sign": {"agree": 7, "disagree": 0}, "on_each_pair's_order": {"agree": 19, "disagree": 1, "too_close_to_tell": 1}, "mean_difference": 0.13, "mean_absolute_difference_as_percent_of_the_mean_size": 4.2, "mean_absolute_difference_in_changes_between_members_as_percent_of_their_mean_size": 15.7}}}, {"quantity": "the mean surface stress, in N/m", "methods_and_checks": ["Single points, in VASP unless another code is named, on r²SCAN+rVV10 structures that the learned potential PET-MAD searched, at 0 K with static nuclei. One-shot HSE06 is HSE06's energy and levels on r²SCAN+rVV10's orbitals, without self-consistency. It hasn't been checked against measurements. A search with twice the effort, from another seed, found a lower form, by over 0.02 J/m², in 3 of 34 films with an ending or moved ions that keep their phase. The largest gain was 0.09 J/m², or 8% of their mean surface energy. The records give the forms so found, but a film with no such start may have missed as much."], "members": [{"member": "monoclinic (P2₁/c), (-101)", "r²SCAN+rVV10": 1.55}, {"member": "monoclinic (P2₁/c), (011)", "r²SCAN+rVV10": 0.12}, {"member": "monoclinic (P2₁/c), (110)", "r²SCAN+rVV10": 0.0}, {"member": "polar orthorhombic (Pca2₁), (011)", "note": "A film that we count as having left this phase is 0.09 J/m² lower in r²SCAN+rVV10. Its faces have over 11 μC/cm² of uncancelled charge. The bare film that its change counts from is only metastable, 0.37 J/m² over one that has left the phase, in r²SCAN+rVV10."}, {"member": "polar orthorhombic (Pca2₁), (101)", "note": "It has left its phase, as it was cut, and its middle fits the polar orthorhombic (Pca2₁) crystal. The bare film that its change counts from is only metastable, 0.24 J/m² over one that has left the phase, in r²SCAN+rVV10."}, {"member": "polar orthorhombic (Pca2₁), (110)", "r²SCAN+rVV10": 0.02}, {"member": "tetragonal (P4₂/nmc), (100)", "note": "A film that we count as having left this phase is 0.02 J/m² lower in r²SCAN+rVV10.", "r²SCAN+rVV10": 0.61}, {"member": "tetragonal (P4₂/nmc), (112)", "note": "A film that we count as having left this phase is 0.12 J/m² lower in r²SCAN+rVV10. Any faces with which it leaves its phase are passed over, so its faces needn't be those that it has at other thicknesses. The bare film that its change counts from is only metastable, 0.11 J/m² over one that has left the phase, in r²SCAN+rVV10.", "r²SCAN+rVV10": 0.93}]}, {"quantity": "the vacuum's level beside the polarisation's negative face, over that beside its positive one, in eV", "methods_and_checks": ["Single points, in VASP unless another code is named, on r²SCAN+rVV10 structures that the learned potential PET-MAD searched, at 0 K with static nuclei. One-shot HSE06 is HSE06's energy and levels on r²SCAN+rVV10's orbitals, without self-consistency. It hasn't been checked against measurements. A search with twice the effort, from another seed, found a lower form, by over 0.02 J/m², in 3 of 34 films with an ending or moved ions that keep their phase. The largest gain was 0.09 J/m², or 8% of their mean surface energy. The records give the forms so found, but a film with no such start may have missed as much."], "members": [{"member": "polar orthorhombic (Pca2₁), (011)", "note": "A film that we count as having left this phase is 0.09 J/m² lower in r²SCAN+rVV10. Its faces have over 11 μC/cm² of uncancelled charge. The bare film that its change counts from is only metastable, 0.37 J/m² over one that has left the phase, in r²SCAN+rVV10.", "r²SCAN+rVV10": 1.4, "r²SCAN": 1.4, "PBEsol": 1.26, "LDA": 1.27}, {"member": "polar orthorhombic (Pca2₁), (101)", "note": "It has left its phase, as it was cut, and its middle fits the polar orthorhombic (Pca2₁) crystal. The bare film that its change counts from is only metastable, 0.24 J/m² over one that has left the phase, in r²SCAN+rVV10.", "r²SCAN+rVV10": 0.0, "r²SCAN": 0.0, "PBEsol": 0.0, "LDA": 0.0}], "agreement": {"margin": 0.05, "all methods": {"on_each_member's_sign": {"agree": 1, "disagree": 0, "too_close_to_tell": 1}, "on_each_pair's_order": {"agree": 1, "disagree": 0}}, "r²SCAN against r²SCAN+rVV10": {"on_each_member's_sign": {"agree": 1, "disagree": 0, "too_close_to_tell": 1}, "on_each_pair's_order": {"agree": 1, "disagree": 0}, "mean_difference": 0.0, "mean_absolute_difference_as_percent_of_the_mean_size": 0.0, "mean_absolute_difference_in_changes_between_members_as_percent_of_their_mean_size": 0.0}, "PBEsol against r²SCAN+rVV10": {"on_each_member's_sign": {"agree": 1, "disagree": 0, "too_close_to_tell": 1}, "on_each_pair's_order": {"agree": 1, "disagree": 0}, "mean_difference": -0.07, "mean_absolute_difference_as_percent_of_the_mean_size": 10.0, "mean_absolute_difference_in_changes_between_members_as_percent_of_their_mean_size": 10.0}, "LDA against r²SCAN+rVV10": {"on_each_member's_sign": {"agree": 1, "disagree": 0, "too_close_to_tell": 1}, "on_each_pair's_order": {"agree": 1, "disagree": 0}, "mean_difference": -0.065, "mean_absolute_difference_as_percent_of_the_mean_size": 9.3, "mean_absolute_difference_in_changes_between_members_as_percent_of_their_mean_size": 9.3}}}, {"quantity": "the polar shift in the film's middle, as a percentage of the crystal's", "methods_and_checks": ["Single points, in VASP unless another code is named, on r²SCAN+rVV10 structures that the learned potential PET-MAD searched, at 0 K with static nuclei. One-shot HSE06 is HSE06's energy and levels on r²SCAN+rVV10's orbitals, without self-consistency. It hasn't been checked against measurements. A search with twice the effort, from another seed, found a lower form, by over 0.02 J/m², in 3 of 34 films with an ending or moved ions that keep their phase. The largest gain was 0.09 J/m², or 8% of their mean surface energy. The records give the forms so found, but a film with no such start may have missed as much."], "members": [{"member": "polar orthorhombic (Pca2₁), (011)", "note": "A film that we count as having left this phase is 0.09 J/m² lower in r²SCAN+rVV10. Its faces have over 11 μC/cm² of uncancelled charge. The bare film that its change counts from is only metastable, 0.37 J/m² over one that has left the phase, in r²SCAN+rVV10.", "r²SCAN+rVV10": 63.0}, {"member": "polar orthorhombic (Pca2₁), (101)", "note": "It has left its phase, as it was cut, and its middle fits the polar orthorhombic (Pca2₁) crystal. The bare film that its change counts from is only metastable, 0.24 J/m² over one that has left the phase, in r²SCAN+rVV10."}, {"member": "polar orthorhombic (Pca2₁), (110)", "r²SCAN+rVV10": 92.0}]}]}